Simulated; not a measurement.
{"formula": "NaBS2O8", "space_group": "P2/c", "property": "point defect", "of": {"defect": "O vacancy", "site": ["O", "4g", 0.3257, 0.3406, 0.8111]}, "method": {"name": "r²SCAN supercell at one k-point, searched from several starting structures in PBEsol, corrected for its size, and set against HSE06's band edges", "program": "VASP 6.6.1, with our DFT code for the band edges and the permittivity, and pydefect 0.10.1 for the correction", "known_error": "Seven anion vacancies' levels were 0.6 eV from measured ones on average; formation energies were 0.5 eV off for Schottky and Frenkel pairs, nearly all in halides, and a like calculation of neutral oxygen vacancies was 0.8 eV off."}, "notes": ["The remaining notes are on the crystal's structure and ground state.", "The gap in r²SCAN is typically 20 to 30% too narrow, by our tests."], "caution": "Some of these results are doubtful; see the notes after them.", "structure": {"cell": {"a": 5.513, "b": 7.535, "c": 7.77, "beta": 108.78}, "sites": [["Na", "2e", 0, 0.066, 0.25], ["B", "2f", 0.5, 0.5457, 0.25], ["S", "4g", 0.3685, 0.2746, 0.0051], ["O", "4g", 0.1628, 0.1535, 0.9927], ["O", "4g", 0.3224, 0.4422, 0.1038], ["O", "4g", 0.3257, 0.3406, 0.8111], ["O", "4g", 0.3747, 0.2121, 0.4131]], "relaxed_in": "r²SCAN", "starting_structure": "a calculated one from the Materials Project"}, "values": {"host_band_gap_eV": 8.24, "stable_charges": [2, 0], "further_charges_may_be_stable": true, "transition_levels": [{"charges": "+2/0", "above_valence_band_eV": 2.05, "below_conduction_band_eV": 6.2}], "formation_energy_with_fermi_level_at_valence_band_top_eV": {"+2": -2.58, "+1": -0.43, "0": 1.51}, "formation_energy_with_fermi_level_in_mid_gap_eV": 1.51, "growth_for_these_energies": {"favours_the_defect": "most", "chemical_potentials_from_elements_at_0_K_eV": {"O": -1.73}, "in_equilibrium_with": ["elemental S", "solid Na₂S₂O₇ from the Materials Project", "solid B₂O₃ from the Materials Project"]}, "opposite_growth": {"chemical_potentials_from_elements_at_0_K_eV": {"O": -1.1}, "in_equilibrium_with": ["O₂ gas at 1000 K and 1 bar"], "adds_to_formation_energy_eV": 0.63}, "capture_of_a_carrier": {"charge_before": 2, "captures": "electron", "zero_phonon_line_eV": 6.09, "relaxation_energy_eV": 4.38, "mean_phonon_energy_meV": 36, "huang_rhys_factor": 120.1, "classical_barrier_to_nonradiative_capture_eV": 0.17, "emission_peak_if_radiative_eV": 1.71, "emission_width_at_300_K_eV": 1.21}}, "ground_state": {"method": "r²SCAN", "program": "our DFT code", "energy_above_hull_meV_per_atom": 0, "magnetic_order": "none"}, "notes_on_the_results": {"notes": ["Charges from +2 to 0 were calculated, in a supercell of 96 atoms whose images lie 11.0 Å apart. There, at one mean-value k-point, away from Γ, VASP relaxed nine defect structures with PBEsol, and then, with r²SCAN, the best at each charge that the defect held. A relaxation stops, often at its first step in the second functional, once it is predicted to gain under 4 meV more in the first or 8 meV in the second, and that gain is counted. One that runs out of steps may have up to 50 meV left. The size correction (after Kumagai and Oba) uses a static permittivity of 3.4 to 5.9 by axis. Of three sites it is on the one that is lowest at a charge of +2, by 1.35 and 2.12 eV in PBEsol. Its other charges were started only there, and on another site its levels may differ. Of the four sites that O has, only three were calculated.", "Aligned by the mean electrostatic potential, HSE06's valence-band top lies 0.87 eV below r²SCAN's, and its conduction-band bottom 0.36 eV above r²SCAN's, whose gap is 7.01 eV with the supercell's settings. Unless it is said below, a deep level stays put while those edges move, so its depth changes by that edge's shift.", "The level (+2/0) takes more than one electron at once (negative U), and there the charge +1 lies 0.10 eV higher.", "At a charge of +2, one S atom nearby moves 1.1 Å away from the site, and then has 4 O at 1.41 to 1.70 Å. At a charge of 0, one O atom nearby moves 1.1 Å, to lie between two empty sites, and then has 1 S at 1.44 Å.", "At a charge of +2 the defect can capture an electron from the conduction-band bottom, which frees 6.09 eV. The atoms then move, by 8.1 amu^½ Å in mass-weighted distance, and give 4.38 eV to phonons, so the emission peaks at 1.71 eV. Of that relaxation, 0.27 eV is the correction for the cell's size, mostly for the ions' polarisation beyond it. The motion and its forces are only those within the cell. By the forces that set off that motion, the phonons' mean energy is 36 meV, and so the Huang–Rhys factor is 120. That makes the band 0.94 eV wide at half its height in the cold, and 1.21 eV at 300 K. The two states' parabolas cross 0.17 eV up, which is the classical barrier to capture without light. Any error in HSE06's gap passes into these energies. This capture is at the level (+2/+1), 2.15 eV above the valence-band top and 6.09 eV below the conduction-band bottom. That isn't among the levels above, since the state at a charge of +1 misses being stable by 0.10 eV where it comes nearest. In that state, with one unpaired electron and 95% of the atoms' spin on one S and three O, its nearest B (at first 1.48 Å away) moves about 0.55 Å outwards, and its nearest S (at first 1.53 Å away) moves about 0.05 Å outwards. Stiff modes rule the phonons' mean energy, so the Huang–Rhys factor is a lower bound. The electron is taken from its band's edge, though by this method it first traps itself in this crystal, by 2.86 eV, which would lower the zero-phonon line by as much. In our tests in GaN, this method's emission peaks were 0.15 to 0.9 eV too low.", "No run was made at a negative charge, since the search stops where PBEsol shows no level of the defect's own for more electrons, so such a state isn't ruled out.", "O₂ is taken as no richer than at 1000 K and 1 bar, and all else is at 0 K. With the Fermi level less than 1.29 eV above the valence-band top its energy is below zero, so it would form until it had pushed the Fermi level back.", "Only the nearest neighbours are listed, so longer bonds may be left out. HSE06 often makes so wide a gap too narrow, by a few tenths of an eV or, in the widest, by over 2 eV, so levels may lie further from one edge or both than is given, and one just inside the true gap may be missed. The edges' error also passes into the formation energies of charged states, and of those with a shallow or localised carrier."]}, "run_times": {"this_property": ["Our DFT code, r²SCAN single point (24 atoms, 36 k-points): 21 s on 4 vCPUs (Intel Xeon).", "Our DFT code, HSE06 single point (24 atoms, 20 k-points): 26 s on 16 vCPUs (AMD EPYC).", "Our DFT code, r²SCAN single point with band energies (24 atoms, 72 k-points, bands at 4 k-points): 4 s on 16 vCPUs (AMD EPYC).", "Our DFT code, r²SCAN DFPT Γ-point phonons, permittivity and Born charges with their ground state (24 atoms, 36 k-points, further k-points of its own for the field's response): 44 s on 16 vCPUs (AMD EPYC).", "pydefect, finite-size charge corrections, 10 runs: 2 to 3 s each on 4 vCPUs, summing to 24 s.", "Its runs, timed or not, include those on the perfect crystal, and any on an element, but not those behind its hull of competing phases."]}}